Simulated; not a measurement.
{"formula": "Na2GeOSe2", "space_group": "Cmc2_1", "property": "spin–orbit splittings at the band edges", "method": {"name": "r²SCAN with spin–orbit coupling", "program": "dft", "known_error": "In our tests on 11 semiconductors with no atom heavier than tellurium, r²SCAN's split-off energies were typically 5% under the measured ones (in Carrier and Wei, arXiv:cond-mat/0403409), while its gaps are usually too narrow, and its spin splittings have had only one test against measurement (Sakano et al., arXiv:1205.3005)."}, "notes": ["The bands, and so the gap, were made self-consistent with spin–orbit coupling, with no atom moved.", "Coordinates of k are in the reciprocal axes of the conventional cell.", "The remaining notes are on the crystal's structure and ground state.", "The gap in r²SCAN is typically 20 to 30% too narrow, by our tests."], "structure": {"cell": {"a": 14.121, "b": 6.939, "c": 5.642}, "sites": [["Na", "8b", 0.1418, 0.2048, 0], ["Ge", "4a", 0, 0.3721, 0.4235], ["O", "4a", 0, 0.4037, 0.0948], ["Se", "8b", 0.1427, 0.2277, 0.5017]], "relaxed_in": "r²SCAN", "starting_structure": "a calculated one, made by putting other elements into a structure from the Materials Project or the Crystallography Open Database and relaxing it with the learned potential PET-OMat"}, "values": {"r²SCAN_gap_without_the_coupling_eV": 2.2, "r²SCAN_gap_with_the_coupling_eV": 2.18, "valence_top_at": "near k = (1, 0.03, 0.01)", "conduction_bottom_at": "Γ", "valence_spin_splitting_meV": 5, "valence_spin_splitting_coefficient_α_eV_Å": 0.1, "conduction_spin_splitting_meV": 0, "conduction_spin_splitting_coefficient_α_eV_Å": 0.1}, "ground_state": {"method": "r²SCAN", "program": "dft", "energy_above_hull_meV_per_atom": 19, "magnetic_order": "none"}, "notes_on_the_results": {"notes": ["Without the coupling, neither edge is a threefold level that lies clear of the other bands, so no split-off energy is given.", "Spins at the valence edge: the band's two branches lie 5.0 meV apart. The edge lies 0.030 Å⁻¹ from the zone-boundary point k = (1, 0, 0), where time reversal makes them meet, and under 1 meV higher than the band there. Near that point they part by 2αk, with a linear coefficient α of 0.10 eV Å along [0 1 0] and next to nothing across it. The spins keep mostly to one axis, along [1 0 0]. Their component along it makes up 94% of their squared length, with each direction of k weighted by its splitting squared. Rashba's pattern makes up 27% of the spins' squared length, with the same weights.", "Spins at the conduction edge: the band's two branches lie within 1 meV of each other. Near Γ they part by 2αk, with a linear coefficient α of 0.10 eV Å along [1 0 0], 0.06 along [0 1 0], and next to nothing at right angles to both. The spins circle round the point at right angles to k, in Rashba's pattern. Their component along any one axis makes up at most 76% of their squared length, with each direction of k weighted by its splitting squared. Rashba's pattern makes up 93% of the spins' squared length, with the same weights."]}, "run_times": {"this_property": ["r²SCAN+SOC single point with band energies (12 atoms, 36 k-points, with a search for the band edges over many further k-points): 58 s on 16 vCPUs (Intel Xeon)."]}}